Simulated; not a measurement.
{"formula": "US2Cl2", "space_group": "C2/m", "property": "Bader charges", "method": {"name": "r²SCAN+rVV10, with Bader's analysis of the density", "program": "our DFT code", "known_error": "In our tests on over 100 crystals, our DFT code's and VASP's mean charges of an element differed by 0.01 e in the median, and by about 0.3 e at most, in perchlorates, where our DFT code's match a calculation with all the electrons."}, "notes": ["A Bader charge is not an oxidation state: in a salt it's usually smaller, and in an alloy it also counts how the atoms share the space.", "Our own script averages the atoms' charges, and gives any maximum of the density on a bond between two like atoms of a non-metal or metalloid to those atoms.", "The values leave out spin–orbit coupling.", "The remaining notes are on the crystal's structure and ground state.", "A partly filled 5f shell has several states in r²SCAN, and a calculation can end in one that is up to 0.1 eV per atom above the lowest, with another gap and another ranking of the magnetic orders.", "The ground state's moments on uranium are the spins alone, without the orbital moments that spin–orbit coupling brings. The real moments on uranium, and their order, may be quite different, or they may vanish.", "r²SCAN puts the filled 5f levels of uranium too high and the empty ones too low, so the real gap may be much wider than r²SCAN's, as it was by 1.5 to 2 eV in our tests of three dioxides.", "r²SCAN+rVV10 can choose the wrong magnetic order, or give one to a crystal that really has none."], "values": {"mean_charges_e": {"U": 2.21, "S": -0.46, "Cl": -0.65}, "mean_basin_volumes_Å3": {"U": 18.4, "S": 27.5, "Cl": 29.2}}, "structure": {"cell": {"a": 6.775, "b": 12.697, "c": 6.672, "beta": 112.14}, "sites": [["U", "4g", 0, 0.1467, 0], ["S", "4i", 0.1406, 0, 0.3308], ["S", "4i", 0.3265, 0, 0.1471], ["Cl", "8j", 0.2322, 0.2046, 0.7516]], "relaxed_in": "r²SCAN+rVV10", "starting_structure": "a calculated one, made by putting other elements into a structure from the Materials Project or the Crystallography Open Database and relaxing it with the learned potential PET-OMat"}, "ground_state": {"method": "r²SCAN+rVV10", "program": "our DFT code", "energy_above_hull_meV_per_atom": 0, "magnetic_order": "antiferromagnetic"}, "run_times": {"this_property": ["Our DFT code, r²SCAN+rVV10 single point with Bader charges (20 atoms, 90 k-points, spin-polarised): 1.7 min on 16 vCPUs (Intel Xeon)."]}}